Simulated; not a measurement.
{"formula": "C13H21Cl2FN2Pd", "space_group": "P-1", "property": "electric field gradients and quadrupole couplings", "method": {"name": "r²SCAN+rVV10", "program": "dft", "known_error": "In our tests on 74 crystals, 83 quadrupole couplings of various elements lay typically 10% from the measured ones, and within 25% four times in five, though small ones can be far off."}, "notes": ["The gradients are for atoms at rest. Vzz is the tensor's principal value of largest size. A coupling is the size of eQVzz/h, for the isotope's tabulated quadrupole moment Q (Stone, IAEA, INDC(NDS)-0833, 2021). A site's number counts its element's sites in the structure's order.", "Our tests had no ²H, and no ¹⁴N in a molecule. Where water or a CH₃, NH₃ or NH₄ group turns, a measured coupling is an average, and can be far smaller.", "The remaining notes are on the crystal's structure and ground state.", "In a crystal of molecules, the gap in r²SCAN+rVV10 was typically 35 to 45% narrower than by G₀W₀ in our tests."], "caution": "Some of these results are doubtful; see the notes after them.", "values": {"sites": {"N1": {"Vzz_1e21_V_per_m2": -6.06, "asymmetry": 0.08, "isotope": "14N", "quadrupole_coupling_size_MHz": 3.0, "highest_NQR_line_MHz": 2.31}, "N2": {"Vzz_1e21_V_per_m2": -6.09, "asymmetry": 0.07, "isotope": "14N", "quadrupole_coupling_size_MHz": 3.01, "highest_NQR_line_MHz": 2.31}, "H1": {"Vzz_1e21_V_per_m2": 2.62, "asymmetry": 0.06, "isotope": "2H", "quadrupole_coupling_size_MHz": 0.181, "highest_NQR_line_MHz": 0.139}, "H2": {"Vzz_1e21_V_per_m2": 2.77, "asymmetry": 0.06, "isotope": "2H", "quadrupole_coupling_size_MHz": 0.192, "highest_NQR_line_MHz": 0.147}, "H3": {"Vzz_1e21_V_per_m2": 2.23, "asymmetry": 0.05, "isotope": "2H", "quadrupole_coupling_size_MHz": 0.154, "highest_NQR_line_MHz": 0.118}, "H4": {"Vzz_1e21_V_per_m2": 2.63, "asymmetry": 0.07, "isotope": "2H", "quadrupole_coupling_size_MHz": 0.182, "highest_NQR_line_MHz": 0.139}, "H5": {"Vzz_1e21_V_per_m2": 2.76, "asymmetry": 0.07, "isotope": "2H", "quadrupole_coupling_size_MHz": 0.191, "highest_NQR_line_MHz": 0.147}, "H6": {"Vzz_1e21_V_per_m2": 2.65, "asymmetry": 0.08, "isotope": "2H", "quadrupole_coupling_size_MHz": 0.183, "highest_NQR_line_MHz": 0.141}, "H7": {"Vzz_1e21_V_per_m2": 2.77, "asymmetry": 0.07, "isotope": "2H", "quadrupole_coupling_size_MHz": 0.191, "highest_NQR_line_MHz": 0.147}, "H8": {"Vzz_1e21_V_per_m2": 2.42, "asymmetry": 0.03, "isotope": "2H", "quadrupole_coupling_size_MHz": 0.167, "highest_NQR_line_MHz": 0.127}, "H9": {"Vzz_1e21_V_per_m2": 2.62, "asymmetry": 0.07, "isotope": "2H", "quadrupole_coupling_size_MHz": 0.181, "highest_NQR_line_MHz": 0.139}, "H10": {"Vzz_1e21_V_per_m2": 2.9, "asymmetry": 0.06, "isotope": "2H", "quadrupole_coupling_size_MHz": 0.201, "highest_NQR_line_MHz": 0.154}, "H11": {"Vzz_1e21_V_per_m2": 2.68, "asymmetry": 0.07, "isotope": "2H", "quadrupole_coupling_size_MHz": 0.185, "highest_NQR_line_MHz": 0.142}, "H12": {"Vzz_1e21_V_per_m2": 2.66, "asymmetry": 0.08, "isotope": "2H", "quadrupole_coupling_size_MHz": 0.184, "highest_NQR_line_MHz": 0.142}, "H13": {"Vzz_1e21_V_per_m2": 2.9, "asymmetry": 0.07, "isotope": "2H", "quadrupole_coupling_size_MHz": 0.2, "highest_NQR_line_MHz": 0.153}, "H14": {"Vzz_1e21_V_per_m2": 2.64, "asymmetry": 0.07, "isotope": "2H", "quadrupole_coupling_size_MHz": 0.182, "highest_NQR_line_MHz": 0.14}, "H15": {"Vzz_1e21_V_per_m2": 2.63, "asymmetry": 0.08, "isotope": "2H", "quadrupole_coupling_size_MHz": 0.182, "highest_NQR_line_MHz": 0.14}, "H16": {"Vzz_1e21_V_per_m2": 2.64, "asymmetry": 0.07, "isotope": "2H", "quadrupole_coupling_size_MHz": 0.182, "highest_NQR_line_MHz": 0.14}, "H17": {"Vzz_1e21_V_per_m2": 2.75, "asymmetry": 0.07, "isotope": "2H", "quadrupole_coupling_size_MHz": 0.19, "highest_NQR_line_MHz": 0.146}, "H18": {"Vzz_1e21_V_per_m2": 2.77, "asymmetry": 0.06, "isotope": "2H", "quadrupole_coupling_size_MHz": 0.191, "highest_NQR_line_MHz": 0.147}, "H19": {"Vzz_1e21_V_per_m2": 2.75, "asymmetry": 0.07, "isotope": "2H", "quadrupole_coupling_size_MHz": 0.19, "highest_NQR_line_MHz": 0.146}, "H20": {"Vzz_1e21_V_per_m2": 2.86, "asymmetry": 0.06, "isotope": "2H", "quadrupole_coupling_size_MHz": 0.198, "highest_NQR_line_MHz": 0.151}, "H21": {"Vzz_1e21_V_per_m2": 2.8, "asymmetry": 0.05, "isotope": "2H", "quadrupole_coupling_size_MHz": 0.194, "highest_NQR_line_MHz": 0.148}, "Pd": {"Vzz_1e21_V_per_m2": null}, "C1": {"Vzz_1e21_V_per_m2": 3.04, "asymmetry": 0.22}, "C2": {"Vzz_1e21_V_per_m2": 2.9, "asymmetry": 0.08}, "C3": {"Vzz_1e21_V_per_m2": 3.13, "asymmetry": 0.19}, "C4": {"Vzz_1e21_V_per_m2": -5.81, "asymmetry": 0.67}, "C5": {"Vzz_1e21_V_per_m2": 2.27, "asymmetry": 0.6}, "C6": {"Vzz_1e21_V_per_m2": 2.41, "asymmetry": 0.24}, "C7": {"Vzz_1e21_V_per_m2": 3.13, "asymmetry": 0.15}, "C8": {"Vzz_1e21_V_per_m2": 3.08, "asymmetry": 0.29}, "C9": {"Vzz_1e21_V_per_m2": 2.54, "asymmetry": 0.19}, "C10": {"Vzz_1e21_V_per_m2": 2.99, "asymmetry": 0.06}, "C11": {"Vzz_1e21_V_per_m2": 3.12, "asymmetry": 0.09}, "C12": {"Vzz_1e21_V_per_m2": 2.6, "asymmetry": 0.02}, "C13": {"Vzz_1e21_V_per_m2": 2.28, "asymmetry": 0.59}, "Cl1": {"Vzz_1e21_V_per_m2": 34.9, "asymmetry": 0.07, "Vzz_axis": "towards a neighbouring C", "isotope": "35Cl", "quadrupole_coupling_size_MHz": 68.9, "highest_NQR_line_MHz": 34.5}, "Cl2": {"Vzz_1e21_V_per_m2": 35.3, "asymmetry": 0.07, "Vzz_axis": "towards a neighbouring C", "isotope": "35Cl", "quadrupole_coupling_size_MHz": 69.7, "highest_NQR_line_MHz": 34.9}, "F": {"Vzz_1e21_V_per_m2": 7.57, "asymmetry": 0.13}}}, "structure": {"cell": {"a": 8.334, "b": 9.377, "c": 11.414, "alpha": 105.78, "beta": 95.47, "gamma": 115.79}, "sites": [["N", "2i", 0.013, 0.3681, 0.2748], ["N", "2i", 0.4786, 0.0629, 0.2877], ["H", "2i", 0.0127, 0.4145, 0.7048], ["H", "2i", 0.0329, 0.8049, 0.9034], ["H", "2i", 0.0597, 0.1754, 0.5536], ["H", "2i", 0.087, 0.5362, 0.1707], ["H", "2i", 0.0843, 0.1745, 0.2241], ["H", "2i", 0.1238, 0.556, 0.4553], ["H", "2i", 0.1761, 0.387, 0.436], ["H", "2i", 0.1997, 0.0758, 0.5842], ["H", "2i", 0.2036, 0.3453, 0.1706], ["H", "2i", 0.1942, 0.4705, 0.9882], ["H", "2i", 0.2342, -0.0037, 0.1572], ["H", "2i", 0.289, 0.5459, 0.3704], ["H", "2i", 0.2649, 0.1298, 0.9672], ["H", "2i", 0.2877, 0.1095, 0.3794], ["H", "2i", 0.2916, 0.8513, 0.3282], ["H", "2i", 0.3671, 0.9018, 0.0987], ["H", "2i", 0.4551, 0.8215, 0.2471], ["H", "2i", 0.462, 0.2879, 0.3547], ["H", "2i", 0.4725, 0.052, 0.5912], ["H", "2i", 0.4743, 0.363, 0.9065], ["H", "2i", 0.4818, 0.7849, 0.5279], ["Pd", "2i", 0.2398, 0.7944, 0.6985], ["C", "2i", 0.0224, 0.5186, 0.783], ["C", "2i", 0.0709, 0.2642, 0.1857], ["C", "2i", 0.1596, 0.4706, 0.3917], ["C", "2i", 0.1656, 0.1769, 0.6192], ["C", "2i", 0.2127, 0.6156, 0.8672], ["C", "2i", 0.2828, 0.5761, 0.9622], ["C", "2i", 0.3325, 0.7493, 0.8347], ["C", "2i", 0.375, 0.0197, 0.1566], ["C", "2i", 0.4101, 0.1995, 0.0146], ["C", "2i", 0.4332, 0.1761, 0.3792], ["C", "2i", 0.4338, 0.91, 0.3194], ["C", "2i", 0.4706, 0.6692, 0.0209], ["C", "2i", 0.4796, 0.1585, 0.1088], ["Cl", "2i", 0.0775, 0.1482, 0.7527], ["Cl", "2i", 0.3668, 0.3772, 0.662], ["F", "2i", 0.1474, 0.8337, 0.5385]], "relaxed_in": "r²SCAN+rVV10", "starting_structure": "a measured one from the Crystallography Open Database"}, "ground_state": {"method": "r²SCAN+rVV10", "program": "dft", "energy_above_hull_meV_per_atom": 225, "magnetic_order": "none"}, "notes_on_the_results": {"notes": ["In 10²¹ V/m², Vzz comes out as −1.75 (asymmetry 0.83) at Pd. That isn't given as a value, since it's what is left of large parts that cancel, on which our codes have disagreed.", "By Löwdin's projections, Cl1's p orbital along the axis of Vzz holds 1.29 electrons, and the two across it 1.95 each on average; Cl2's p orbital along the axis of Vzz holds 1.28 electrons, and the two across it 1.95 each on average. These counts move charge from anions to cations, so they compare only between sites with like neighbours, and to about 0.03 electron. In our tests such counts followed large changes of a gradient, but not always those of about 10%.", "Where the asymmetry is near 1, Vzz's sign and axis say little."]}, "run_times": {"this_property": ["r²SCAN+rVV10 single point with electric field gradients (80 atoms, 60 k-points): 48 s on 16 vCPUs (Intel Xeon).", "r²SCAN+rVV10 single point (80 atoms, 60 k-points): 87 s on 16 vCPUs (Intel Xeon).", "Together these used 36 vCPU-minutes."]}}